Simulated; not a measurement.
{"formula": "Cs2CdZn2S4", "space_group": "C2/m", "property": "spin–orbit splittings at the band edges", "method": {"name": "r²SCAN with spin–orbit coupling", "program": "dft", "known_error": "In our tests on 11 semiconductors with no atom heavier than tellurium, r²SCAN's split-off energies were typically 5% under the measured ones (in Carrier and Wei, arXiv:cond-mat/0403409), while its gaps are usually too narrow, and its spin splittings have had only one test against measurement (Sakano et al., arXiv:1205.3005)."}, "notes": ["The bands, and so the gap, were made self-consistent with spin–orbit coupling, with no atom moved.", "The crystal has an inversion, which with time reversal keeps every level twofold, so no band's spins are split.", "Coordinates of k are in the reciprocal axes of the conventional cell.", "The remaining notes are on the crystal's structure and ground state.", "The gap in r²SCAN+rVV10 is typically 20 to 30% too narrow, by our tests."], "structure": {"cell": {"a": 15.699, "b": 3.914, "c": 7.828, "beta": 107.67}, "sites": [["Cs", "4i", 0.1278, 0, 0.5328], ["Cd", "2a", 0, 0, 0], ["Zn", "4i", 0.3279, 0, 0.0184], ["S", "4i", 0.2091, 0, 0.1606], ["S", "4i", 0.472, 0, 0.2076]], "relaxed_in": "r²SCAN+rVV10", "starting_structure": "a calculated one from the Alexandria database"}, "values": {"r²SCAN_gap_without_the_coupling_eV": 2.69, "r²SCAN_gap_with_the_coupling_eV": 2.69, "valence_top_at": "zone-boundary point k = (1, 0, −0.5)", "conduction_bottom_at": "Γ", "valence_spin_splitting_meV": 0, "valence_spin_splitting_coefficient_α_eV_Å": 0, "conduction_spin_splitting_meV": 0, "conduction_spin_splitting_coefficient_α_eV_Å": 0}, "ground_state": {"method": "r²SCAN+rVV10", "program": "dft", "energy_above_hull_meV_per_atom": 28, "magnetic_order": "none"}, "notes_on_the_results": {"notes": ["Without the coupling, neither edge is a threefold level that lies clear of the other bands, so no split-off energy is given."]}, "run_times": {"this_property": ["r²SCAN single point, 2 runs (9 atoms): 5 s (48 k-points) and 25 s (160 k-points) on 4 vCPUs.", "r²SCAN single point with band energies (9 atoms, 48 k-points, bands at 108 k-points): 7 s on 16 vCPUs (Intel Xeon).", "r²SCAN single point with band energies (9 atoms, 48 k-points, bands at 10 k-points): 12 s on 4 vCPUs (Intel Xeon).", "r²SCAN+SOC single point with band energies (9 atoms, 48 k-points, with a search for the band edges over many further k-points): 27 s on 16 vCPUs (Intel Xeon).", "Together these used 12 vCPU-minutes."]}}